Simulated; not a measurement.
{"formula": "CsBaTmCl6", "space_group": "P-31c", "property": "relaxed structure and formation energy", "method": {"name": "r²SCAN+rVV10", "program": "our DFT code"}, "notes": ["A learned potential took the relaxation's first steps, and DFT finished it. No distortion of lower symmetry was looked for, except any that an order of spins or orbitals brings, so the crystal may be unstable against one.", "The hull is built from a list of measured and predicted phases of these elements, in the same method. Most of those were relaxed by a learned potential and then loosely by DFT, which in a few left the potential's cell as it was.", "The formation energy is relative to bcc Cs, bcc Ba, hcp Tm (taken without spin, though weak 5d moments would lower that metal by about 25 meV per atom in r²SCAN with 4f frozen) and Cl₂ molecules.", "Our list of phases has no other structure of this formula, so none was compared.", "Tm is calculated as trivalent, with its 4f electrons held in the core, so their moment and levels are left out. Its PAW file is pslibrary's, regenerated with an added f projector that was set by agreement with VASP.", "Holding 4f in the core leaves false steps in formation energy from one lanthanide to the next. The energy above the hull mostly cancels these steps. A frozen 4f shell overstates the lanthanides' contraction. In our r²SCAN tests against measured cells, insulators' volumes were typically 2% too large with Pr or Nd and 1 to 2% too small with Dy to Tm, against 0.5% too large with Y, La or Lu. Tm's empty 4f level may really lie below the conduction band, and narrow the gap.", "The gap in r²SCAN+rVV10 is usually too narrow, unless a real 4f level lies inside it."], "structure": {"cell": {"a": 7.642, "c": 13.131}, "sites": [["Cs", "2b", 0, 0, 0], ["Ba", "2c", "1/3", "2/3", 0.25], ["Tm", "2d", "2/3", "1/3", 0.25], ["Cl", "12i", 0.0448, 0.4014, 0.6356]], "relaxed_in": "r²SCAN+rVV10", "before_relaxation": {"source": "a calculated one from the Alexandria database", "space_group": "P-31c", "cell": {"a": 7.675, "c": 14.404}, "sites": [["Cs", "2b", 0, 0, 0], ["Ba", "2c", "1/3", "2/3", 0.25], ["Tm", "2d", "2/3", "1/3", 0.25], ["Cl", "12i", 0.0454, 0.3972, 0.6448]]}}, "values": {"formation_energy_eV_per_atom": -2.697, "energy_above_hull_meV_per_atom": 89, "band_gap_eV": 6.0, "gap_is_direct": true, "least_direct_gap_eV": 6.0, "density_g_per_cm3": 3.26, "volume_Å3_per_atom": 36.9, "magnetic_order_without_4f_moments": "none", "dimensions_of_bonding": 3, "is_polar": false, "nearest_neighbours_Å": {"Tm–Cl": 2.6, "Ba–Cl": 3.06, "Cs–Cl": 3.41}, "neighbours": {"Cs": "6 Cl at 3.41 Å [CsCl₆ octahedron, angles 85 to 95°]", "Ba": "6 Cl at 3.06 Å", "Tm": "6 Cl at 2.60 Å [TmCl₆ octahedron, angles 85 to 95°]", "Cl": "1 Tm at 2.60 Å, 1 Ba at 3.06 Å and 1 Cs at 3.41 Å"}, "lowest_mixture_of_other_formulas": [{"formula": "Cs3Tm2Cl9", "space_group": "R-3c", "share_of_atoms": 0.518, "formation_energy_eV_per_atom": -2.642, "structure_is_by_analogy": true}, {"formula": "Ba2TmCl7", "space_group": "P2_1/c", "share_of_atoms": 0.37, "formation_energy_eV_per_atom": -2.914, "structure_is_from": "the Materials Project"}, {"formula": "BaCl2", "space_group": "Pnma", "share_of_atoms": 0.111, "formation_energy_eV_per_atom": -3.03, "structure_is_from": "the Materials Project"}], "energy_above_that_mixture_meV_per_atom": 89}, "notes_on_the_results": {"notes": ["Through its 6 Cl, Ba shares edges with 3 Tm. Through its 6 Cl, Tm shares edges with 3 Ba. That count leaves out Cs.", "No moments survive from a start with parallel spins.", "The band gap is direct, at Γ. The valence bands are as high at M, to within 0.01 eV."], "on_the_method": {"known_error": "On compounds with a large volume per atom in our tests, it missed measured formation enthalpies by 0.06 eV per atom and volumes by 1.7% on average. Its competing phases and elements may have used any of our builds. Put on one zero, their energies agreed within 0.13 meV per atom in nine of ten, but about one magnetic run in fifty ended in another state."}}, "run_times": {"relaxation_and_ground_state": ["The learned potential PET-OMat, first guess at the structure, which DFT may not use (18 atoms): 8 s on 4 vCPUs (Intel Xeon).", "Our DFT code, r²SCAN+rVV10 single point (18 atoms, 18 k-points, spin-polarised): 18 s on 4 vCPUs (AMD EPYC).", "Our DFT code, r²SCAN+rVV10 relaxation, 3 runs (18 atoms): from 4 s (18 k-points, 2 steps) to 11 s (18 k-points, 7 steps) on 16 vCPUs (AMD EPYC), summing to 23 s.", "Our DFT code, r²SCAN+rVV10 single point with band energies (18 atoms, 18 k-points, bands at 19 k-points): 5 s on 16 vCPUs (AMD EPYC).", "Our DFT code, r²SCAN+rVV10 single point with band energies (18 atoms, 18 k-points, bands at 8 k-points): 17 s on 4 vCPUs (AMD EPYC).", "Together these used 10 vCPU-minutes."]}}